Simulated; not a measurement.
{"formula": "La3Ni3Zn", "space_group": "Cmcm", "property": "electric field gradients and quadrupole couplings", "method": {"name": "r²SCAN", "program": "our DFT code", "known_error": "In our tests on 74 crystals, 83 quadrupole couplings of various elements lay typically 10% from the measured ones, and within 25% four times in five, though small ones can be far off."}, "notes": ["The gradients are for atoms at rest. Vzz is the tensor's principal value of largest size. A coupling is the size of eQVzz/h, for the isotope's tabulated quadrupole moment Q (Stone, IAEA, INDC(NDS)-0833, 2021). A site's number counts its element's sites in the structure's order."], "caution": "Some of these results are doubtful; see the notes after them.", "structure": {"cell": {"a": 4.284, "b": 10.061, "c": 13.655}, "sites": [["La", "4c", 0, 0.0067, 0.25], ["La", "8f", 0, 0.2877, 0.1043], ["Ni", "4c", 0, 0.7034, 0.25], ["Ni", "8f", 0, 0.4286, 0.5829], ["Zn", "4a", 0, 0, 0]], "relaxed_in": "r²SCAN", "starting_structure": "a calculated one from the Materials Project"}, "values": {"sites": {"La1": {"Vzz_1e21_V_per_m2": 9.56, "asymmetry": 0.14, "Vzz_axis": "along b (towards a neighbouring Ni)", "isotope": "139La", "quadrupole_coupling_size_MHz": 47.6, "highest_NQR_line_MHz": 10.2}, "La2": {"Vzz_1e21_V_per_m2": 10.3, "asymmetry": 0.5, "Vzz_axis": "at 68° to its shortest bond (to Ni)", "isotope": "139La", "quadrupole_coupling_size_MHz": 51.4, "highest_NQR_line_MHz": 10.7}, "Ni1": {"Vzz_1e21_V_per_m2": -3.6, "asymmetry": 0.83, "isotope": "61Ni", "quadrupole_coupling_size_MHz": 14.1, "highest_NQR_line_MHz": 7.82}, "Ni2": {"Vzz_1e21_V_per_m2": 6.45, "asymmetry": 0.25, "isotope": "61Ni", "quadrupole_coupling_size_MHz": 25.3, "highest_NQR_line_MHz": 12.8}, "Zn": {"Vzz_1e21_V_per_m2": 8.6, "asymmetry": 0.51, "isotope": "67Zn", "quadrupole_coupling_size_MHz": 25.4, "highest_NQR_line_MHz": 7.28}}}, "ground_state": {"method": "r²SCAN", "program": "our DFT code", "energy_above_hull_meV_per_atom": 0, "magnetic_order": "none"}, "notes_on_the_results": {"notes": ["The gradient at Ni1 and Ni2 is less sure than the known error says. In our repeats of gradients over 0.3 × 10²¹ V/m² that passed our other checks, our DFT code's and VASP's sizes differed by over a quarter at 17 of 48 sites of Ni and 12 of 44 of Ir, against 4% of all others.", "At Ni1, Ni2 and Zn, a coarser mesh of k-points may change the gradient by up to a quarter, or by 0.04 × 10²¹ V/m² where it is small.", "Where the asymmetry is near 1, Vzz's sign and axis say little."]}, "run_times": {"this_property": ["Our DFT code, r²SCAN single point with electric field gradients, 2 runs (14 atoms): 29 s (324 k-points) and 49 s (768 k-points) on 16 vCPUs (AMD EPYC)."]}}